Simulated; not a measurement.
{"formula": "Rh2Pt6In", "space_group": "P4_2/mnm", "property": "magnetic ground state among collinear orders", "method": {"name": "r²SCAN", "program": "dft", "known_error": "On metals with no moment on V to Ni or in an f shell in our tests, it told rightly whether a magnet has a net moment or is an antiferromagnet in 4 of 7, gave moments to 7 of 18 that have no magnetic order, and made weak magnets' moments several times too large. Its competing phases and elements may have used any of our builds. Put on one zero, their energies agreed within 0.13 meV per atom in nine of ten, but about one magnetic run in fifty ended in another state."}, "notes": ["The values leave out spin–orbit coupling."], "structure": {"cell": {"a": 8.383, "c": 3.926}, "sites": [["Rh", "4f", 0.3328, 0.3328, 0], ["Pt", "4g", 0.3331, 0.6669, 0], ["Pt", "8i", 0.0013, 0.332, 0], ["In", "2a", 0, 0, 0]], "relaxed_in": "r²SCAN", "starting_structure": "a calculated one from the Alexandria database"}, "values": {"magnetic_order": "none", "kind_of_order_is_decided_in_this_method": true, "net_moment_μB_per_formula_unit": 0.0}, "ground_state": {"method": "r²SCAN", "program": "dft", "energy_above_hull_meV_per_atom": 39}, "notes_on_the_results": {"notes": ["No lower state came from starting with parallel or opposed spins."]}}